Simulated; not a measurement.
{"series": "on Si(100)-(2×1), with one H on each dimer atom: a precursor of V binds at Si–H and loses Cl as HCl", "what_changes": "the rest of the precursor", "about": "These values are gathered from the members' own records, and the series may have further members that aren't given here. A pair of members is compared in the methods that have both. The methods disagree on it if two put it in opposite orders, each by more than any stated margin, and it's otherwise too close to tell if one is within that margin. Signs are counted likewise. A percentage is null where the mean size is within the margin. Agreement between methods doesn't show that they're right.", "quantities": [{"quantity": "the barrier from the lowest earlier minimum on the surface to the saddle, in eV", "methods_and_checks": ["Plane-wave PAW DFT on slabs in the DFT code, with no zero-point terms. A learned potential proposed the structures, r²SCAN+rVV10 converged them, and any other method is a single point on those. This sort of step hasn't been checked against measurements. Where 17 of our saddles' energies from the gas were set against experiments, mostly for small molecules on silicon and metals, r²SCAN+rVV10 was off by 0.38 eV on average (70% of their mean size), and too low in 16. On the same structures the error was 0.30 eV (55%) in rev-vdW-DF2, 0.28 eV (51%) in RPBE. RPBE has no dispersion term, so can put a state that dispersion binds, as it does a large adsorbed molecule, far too high. The methods' agreement is therefore also counted without it. A value “on a cluster” is a hybrid's on the slab, corrected to the named method on a cluster that is cut from it, and so isn't independent of that hybrid's."], "members": [{"member": "VCl₄", "r²SCAN+rVV10": 1.25, "HSE06-D3(BJ)": 1.13, "rev-vdW-DF2": 1.17, "RPBE": 1.59, "ωB97M-V on a cluster": 1.38}, {"member": "VOCl₃", "note": "Its own record lists a doubt.", "r²SCAN+rVV10": 1.37, "HSE06-D3(BJ)": 1.25, "rev-vdW-DF2": 1.35, "RPBE": 1.64, "ωB97M-V on a cluster": 1.42}], "agreement": {"margin": 0.03, "all methods but RPBE and ωB97M-V on a cluster": {"on_each_member's_sign": {"agree": 2, "disagree": 0}, "on_each_pair's_order": {"agree": 1, "disagree": 0}}, "all methods": {"on_each_member's_sign": {"agree": 2, "disagree": 0}, "on_each_pair's_order": {"agree": 1, "disagree": 0}}, "HSE06-D3(BJ) against r²SCAN+rVV10": {"on_each_member's_sign": {"agree": 2, "disagree": 0}, "on_each_pair's_order": {"agree": 1, "disagree": 0}, "mean_difference": -0.12, "mean_absolute_difference_as_percent_of_the_mean_size": 9.2, "mean_absolute_difference_in_changes_between_members_as_percent_of_their_mean_size": 0.0}, "rev-vdW-DF2 against r²SCAN+rVV10": {"on_each_member's_sign": {"agree": 2, "disagree": 0}, "on_each_pair's_order": {"agree": 1, "disagree": 0}, "mean_difference": -0.05, "mean_absolute_difference_as_percent_of_the_mean_size": 3.8, "mean_absolute_difference_in_changes_between_members_as_percent_of_their_mean_size": 50.0}, "RPBE against r²SCAN+rVV10": {"on_each_member's_sign": {"agree": 2, "disagree": 0}, "on_each_pair's_order": {"agree": 1, "disagree": 0}, "mean_difference": 0.305, "mean_absolute_difference_as_percent_of_the_mean_size": 23.3, "mean_absolute_difference_in_changes_between_members_as_percent_of_their_mean_size": 58.3}, "ωB97M-V on a cluster against r²SCAN+rVV10": {"on_each_member's_sign": {"agree": 2, "disagree": 0}, "on_each_pair's_order": {"agree": 1, "disagree": 0}, "mean_difference": 0.09, "mean_absolute_difference_as_percent_of_the_mean_size": 6.9, "mean_absolute_difference_in_changes_between_members_as_percent_of_their_mean_size": 66.7}}}, {"quantity": "the largest rise on the whole way from the reactants to the products, any desorption included, in eV", "methods_and_checks": ["Plane-wave PAW DFT on slabs in the DFT code, with no zero-point terms. A learned potential proposed the structures, r²SCAN+rVV10 converged them, and any other method is a single point on those. This sort of step hasn't been checked against measurements. Where 17 of our saddles' energies from the gas were set against experiments, mostly for small molecules on silicon and metals, r²SCAN+rVV10 was off by 0.38 eV on average (70% of their mean size), and too low in 16. On the same structures the error was 0.30 eV (55%) in rev-vdW-DF2, 0.28 eV (51%) in RPBE. RPBE has no dispersion term, so can put a state that dispersion binds, as it does a large adsorbed molecule, far too high. The methods' agreement is therefore also counted without it. A value “on a cluster” is a hybrid's on the slab, corrected to the named method on a cluster that is cut from it, and so isn't independent of that hybrid's."], "members": [{"member": "VCl₄", "r²SCAN+rVV10": 1.25, "HSE06-D3(BJ)": 1.13, "rev-vdW-DF2": 1.17, "RPBE": 1.96, "ωB97M-V on a cluster": 1.38}, {"member": "VOCl₃", "note": "Its own record lists a doubt.", "r²SCAN+rVV10": 1.37, "HSE06-D3(BJ)": 1.25, "rev-vdW-DF2": 1.35, "RPBE": 1.95, "ωB97M-V on a cluster": 1.42}], "agreement": {"margin": 0.03, "all methods but RPBE and ωB97M-V on a cluster": {"on_each_member's_sign": {"agree": 2, "disagree": 0}, "on_each_pair's_order": {"agree": 1, "disagree": 0}}, "all methods": {"on_each_member's_sign": {"agree": 2, "disagree": 0}, "on_each_pair's_order": {"agree": 0, "disagree": 0, "too_close_to_tell": 1}}, "HSE06-D3(BJ) against r²SCAN+rVV10": {"on_each_member's_sign": {"agree": 2, "disagree": 0}, "on_each_pair's_order": {"agree": 1, "disagree": 0}, "mean_difference": -0.12, "mean_absolute_difference_as_percent_of_the_mean_size": 9.2, "mean_absolute_difference_in_changes_between_members_as_percent_of_their_mean_size": 0.0}, "rev-vdW-DF2 against r²SCAN+rVV10": {"on_each_member's_sign": {"agree": 2, "disagree": 0}, "on_each_pair's_order": {"agree": 1, "disagree": 0}, "mean_difference": -0.05, "mean_absolute_difference_as_percent_of_the_mean_size": 3.8, "mean_absolute_difference_in_changes_between_members_as_percent_of_their_mean_size": 50.0}, "RPBE against r²SCAN+rVV10": {"on_each_member's_sign": {"agree": 2, "disagree": 0}, "on_each_pair's_order": {"agree": 0, "disagree": 0, "too_close_to_tell": 1}, "mean_difference": 0.645, "mean_absolute_difference_as_percent_of_the_mean_size": 49.2, "mean_absolute_difference_in_changes_between_members_as_percent_of_their_mean_size": 108.3}, "ωB97M-V on a cluster against r²SCAN+rVV10": {"on_each_member's_sign": {"agree": 2, "disagree": 0}, "on_each_pair's_order": {"agree": 1, "disagree": 0}, "mean_difference": 0.09, "mean_absolute_difference_as_percent_of_the_mean_size": 6.9, "mean_absolute_difference_in_changes_between_members_as_percent_of_their_mean_size": 66.7}}}, {"quantity": "the saddle's energy from the gas, in eV", "methods_and_checks": ["Plane-wave PAW DFT on slabs in the DFT code, with no zero-point terms. A learned potential proposed the structures, r²SCAN+rVV10 converged them, and any other method is a single point on those. This sort of step hasn't been checked against measurements. Where 17 of our saddles' energies from the gas were set against experiments, mostly for small molecules on silicon and metals, r²SCAN+rVV10 was off by 0.38 eV on average (70% of their mean size), and too low in 16. On the same structures the error was 0.30 eV (55%) in rev-vdW-DF2, 0.28 eV (51%) in RPBE. RPBE has no dispersion term, so can put a state that dispersion binds, as it does a large adsorbed molecule, far too high. The methods' agreement is therefore also counted without it. A value “on a cluster” is a hybrid's on the slab, corrected to the named method on a cluster that is cut from it, and so isn't independent of that hybrid's."], "members": [{"member": "VCl₄", "r²SCAN+rVV10": 0.86, "HSE06-D3(BJ)": 0.64, "rev-vdW-DF2": 0.8, "RPBE": 1.96, "ωB97M-V on a cluster": 0.93}, {"member": "VOCl₃", "note": "Its own record lists a doubt.", "r²SCAN+rVV10": 0.99, "HSE06-D3(BJ)": 0.73, "rev-vdW-DF2": 0.98, "RPBE": 1.95, "ωB97M-V on a cluster": 0.93}], "agreement": {"margin": 0.03, "all methods but RPBE and ωB97M-V on a cluster": {"on_each_member's_sign": {"agree": 2, "disagree": 0}, "on_each_pair's_order": {"agree": 1, "disagree": 0}}, "all methods": {"on_each_member's_sign": {"agree": 2, "disagree": 0}, "on_each_pair's_order": {"agree": 0, "disagree": 0, "too_close_to_tell": 1}}, "HSE06-D3(BJ) against r²SCAN+rVV10": {"on_each_member's_sign": {"agree": 2, "disagree": 0}, "on_each_pair's_order": {"agree": 1, "disagree": 0}, "mean_difference": -0.24, "mean_absolute_difference_as_percent_of_the_mean_size": 25.9, "mean_absolute_difference_in_changes_between_members_as_percent_of_their_mean_size": 30.8}, "rev-vdW-DF2 against r²SCAN+rVV10": {"on_each_member's_sign": {"agree": 2, "disagree": 0}, "on_each_pair's_order": {"agree": 1, "disagree": 0}, "mean_difference": -0.035, "mean_absolute_difference_as_percent_of_the_mean_size": 3.8, "mean_absolute_difference_in_changes_between_members_as_percent_of_their_mean_size": 38.5}, "RPBE against r²SCAN+rVV10": {"on_each_member's_sign": {"agree": 2, "disagree": 0}, "on_each_pair's_order": {"agree": 0, "disagree": 0, "too_close_to_tell": 1}, "mean_difference": 1.03, "mean_absolute_difference_as_percent_of_the_mean_size": 111.4, "mean_absolute_difference_in_changes_between_members_as_percent_of_their_mean_size": 107.7}, "ωB97M-V on a cluster against r²SCAN+rVV10": {"on_each_member's_sign": {"agree": 2, "disagree": 0}, "on_each_pair's_order": {"agree": 0, "disagree": 0, "too_close_to_tell": 1}, "mean_difference": 0.005, "mean_absolute_difference_as_percent_of_the_mean_size": 7.0, "mean_absolute_difference_in_changes_between_members_as_percent_of_their_mean_size": 100.0}}}, {"quantity": "the adsorption energy, in eV", "methods_and_checks": ["Plane-wave PAW DFT on slabs in the DFT code, with no zero-point terms. A learned potential proposed the structures, r²SCAN+rVV10 converged them, and any other method is a single point on those. This sort of step hasn't been checked against measurements. Where 17 of our saddles' energies from the gas were set against experiments, mostly for small molecules on silicon and metals, r²SCAN+rVV10 was off by 0.38 eV on average (70% of their mean size), and too low in 16. On the same structures the error was 0.30 eV (55%) in rev-vdW-DF2, 0.28 eV (51%) in RPBE. RPBE has no dispersion term, so can put a state that dispersion binds, as it does a large adsorbed molecule, far too high. The methods' agreement is therefore also counted without it. A value “on a cluster” is a hybrid's on the slab, corrected to the named method on a cluster that is cut from it, and so isn't independent of that hybrid's."], "members": [{"member": "VCl₄", "r²SCAN+rVV10": -0.39, "HSE06-D3(BJ)": -0.49, "rev-vdW-DF2": -0.37, "RPBE": 0.36, "ωB97M-V on a cluster": -0.45}, {"member": "VOCl₃", "note": "Its own record lists a doubt.", "r²SCAN+rVV10": -0.38, "HSE06-D3(BJ)": -0.53, "rev-vdW-DF2": -0.36, "RPBE": 0.31, "ωB97M-V on a cluster": -0.49}], "agreement": {"margin": 0.03, "all methods but RPBE and ωB97M-V on a cluster": {"on_each_member's_sign": {"agree": 2, "disagree": 0}, "on_each_pair's_order": {"agree": 0, "disagree": 0, "too_close_to_tell": 1}}, "all methods": {"on_each_member's_sign": {"agree": 0, "disagree": 2}, "on_each_pair's_order": {"agree": 0, "disagree": 0, "too_close_to_tell": 1}}, "HSE06-D3(BJ) against r²SCAN+rVV10": {"on_each_member's_sign": {"agree": 2, "disagree": 0}, "on_each_pair's_order": {"agree": 0, "disagree": 0, "too_close_to_tell": 1}, "mean_difference": -0.125, "mean_absolute_difference_as_percent_of_the_mean_size": 32.5, "mean_absolute_difference_in_changes_between_members_as_percent_of_their_mean_size": null}, "rev-vdW-DF2 against r²SCAN+rVV10": {"on_each_member's_sign": {"agree": 2, "disagree": 0}, "on_each_pair's_order": {"agree": 0, "disagree": 0, "too_close_to_tell": 1}, "mean_difference": 0.02, "mean_absolute_difference_as_percent_of_the_mean_size": 5.2, "mean_absolute_difference_in_changes_between_members_as_percent_of_their_mean_size": null}, "RPBE against r²SCAN+rVV10": {"on_each_member's_sign": {"agree": 0, "disagree": 2}, "on_each_pair's_order": {"agree": 0, "disagree": 0, "too_close_to_tell": 1}, "mean_difference": 0.72, "mean_absolute_difference_as_percent_of_the_mean_size": 187.0, "mean_absolute_difference_in_changes_between_members_as_percent_of_their_mean_size": null}, "ωB97M-V on a cluster against r²SCAN+rVV10": {"on_each_member's_sign": {"agree": 2, "disagree": 0}, "on_each_pair's_order": {"agree": 0, "disagree": 0, "too_close_to_tell": 1}, "mean_difference": -0.085, "mean_absolute_difference_as_percent_of_the_mean_size": 22.1, "mean_absolute_difference_in_changes_between_members_as_percent_of_their_mean_size": null}}}, {"quantity": "the reaction energy, in eV", "methods_and_checks": ["Plane-wave PAW DFT on slabs in the DFT code, with no zero-point terms. A learned potential proposed the structures, r²SCAN+rVV10 converged them, and any other method is a single point on those. This sort of step hasn't been checked against measurements. Where 17 of our saddles' energies from the gas were set against experiments, mostly for small molecules on silicon and metals, r²SCAN+rVV10 was off by 0.38 eV on average (70% of their mean size), and too low in 16. On the same structures the error was 0.30 eV (55%) in rev-vdW-DF2, 0.28 eV (51%) in RPBE. RPBE has no dispersion term, so can put a state that dispersion binds, as it does a large adsorbed molecule, far too high. The methods' agreement is therefore also counted without it. A value “on a cluster” is a hybrid's on the slab, corrected to the named method on a cluster that is cut from it, and so isn't independent of that hybrid's."], "members": [{"member": "VCl₄", "r²SCAN+rVV10": 0.64, "HSE06-D3(BJ)": 0.28, "rev-vdW-DF2": 0.6, "RPBE": 1.19, "ωB97M-V on a cluster": 0.3}, {"member": "VOCl₃", "note": "Its own record lists a doubt.", "r²SCAN+rVV10": 0.64, "HSE06-D3(BJ)": 0.28, "rev-vdW-DF2": 0.61, "RPBE": 1.08, "ωB97M-V on a cluster": 0.26}], "agreement": {"margin": 0.03, "all methods but RPBE and ωB97M-V on a cluster": {"on_each_member's_sign": {"agree": 2, "disagree": 0}, "on_each_pair's_order": {"agree": 0, "disagree": 0, "too_close_to_tell": 1}}, "all methods": {"on_each_member's_sign": {"agree": 2, "disagree": 0}, "on_each_pair's_order": {"agree": 0, "disagree": 0, "too_close_to_tell": 1}}, "HSE06-D3(BJ) against r²SCAN+rVV10": {"on_each_member's_sign": {"agree": 2, "disagree": 0}, "on_each_pair's_order": {"agree": 0, "disagree": 0, "too_close_to_tell": 1}, "mean_difference": -0.36, "mean_absolute_difference_as_percent_of_the_mean_size": 56.2, "mean_absolute_difference_in_changes_between_members_as_percent_of_their_mean_size": null}, "rev-vdW-DF2 against r²SCAN+rVV10": {"on_each_member's_sign": {"agree": 2, "disagree": 0}, "on_each_pair's_order": {"agree": 0, "disagree": 0, "too_close_to_tell": 1}, "mean_difference": -0.035, "mean_absolute_difference_as_percent_of_the_mean_size": 5.5, "mean_absolute_difference_in_changes_between_members_as_percent_of_their_mean_size": null}, "RPBE against r²SCAN+rVV10": {"on_each_member's_sign": {"agree": 2, "disagree": 0}, "on_each_pair's_order": {"agree": 0, "disagree": 0, "too_close_to_tell": 1}, "mean_difference": 0.495, "mean_absolute_difference_as_percent_of_the_mean_size": 77.3, "mean_absolute_difference_in_changes_between_members_as_percent_of_their_mean_size": null}, "ωB97M-V on a cluster against r²SCAN+rVV10": {"on_each_member's_sign": {"agree": 2, "disagree": 0}, "on_each_pair's_order": {"agree": 0, "disagree": 0, "too_close_to_tell": 1}, "mean_difference": -0.36, "mean_absolute_difference_as_percent_of_the_mean_size": 56.2, "mean_absolute_difference_in_changes_between_members_as_percent_of_their_mean_size": null}}}]}